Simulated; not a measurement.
{"formula": "Au2P3", "space_group": "C2/m", "property": "orbital make-up of the electronic states", "method": {"name": "r²SCAN, with Löwdin's projections of the states", "program": "our DFT code", "known_error": "In our tests on 61 crystals, our DFT code and VASP agreed within 0.05 eV on a centre and 1 point on a share nine times in ten, but another choice of orbitals often changes a share by 10 to 60% of itself, and typically moves a centre by 0.1 eV, or by 0.3 for an early metal's d and 0.7 for a metal's p."}, "notes": ["Our DFT code projects the states on free atoms' orbitals, made orthogonal by Löwdin's method, and our own script averages over energy, so counts and shares are approximate.", "A shell's centre is the mean energy of the middle 80% of its filled states, over all its element's atoms, and its marks are the means around their 10% and 90% points. Its count includes its share of the bonds, so a formally empty shell has one too.", "Energies are from the Fermi level, and states are counted down to −12 eV, or −17 for P 3p. A shell may have gaps between its marks, so its centre is a mean and needn't be a level. Weight in a distant band can pull a mark far out, and the centre too.", "Densities of states are of both spins, and are converged to about 5%, except beside narrow peaks and in dips. Those at the Fermi level are averaged over about 0.1 eV, so beside a steep edge they take in its tail.", "The rest of the states lies in shells that aren't named, such as most elements' outer s, or in no orbital, as between the atoms. Most metals' empty p shells aren't projected on, so their neighbours' counts and shares take in part of that weight.", "These states are calculated without spin–orbit coupling, which would split Au 5d."], "caution": "The crystal's structure or ground state is in some doubt; see the notes after the results.", "values": {"filled_shells": {"Au 5d": {"electrons_per_atom": 9.6, "centre_eV": -4.47, "lower_mark_eV": -6.3, "upper_mark_eV": -2.9}, "P 3p": {"electrons_per_atom": 3.5, "centre_eV": -5.05, "lower_mark_eV": -9.9, "upper_mark_eV": -1.7}}, "states_at_the_fermi_level_per_eV_per_atom": 0.015, "mean_states_per_eV_per_atom_in_ranges_from_the_fermi_level": {"−1.5 to 0 eV": 0.25, "−0.3 to 0 eV": 0.037, "0 to 0.3 eV": 0.01, "0 to 1.5 eV": 0.2}, "shares_at_the_fermi_level_percent": {"P 3p": 39, "Au 5d": 28, "the rest": 33}, "states_at_the_fermi_level_per_eV_per_atom_of_its_element": {"Au 5d": 0.01, "P 3p": 0.01}}, "structure": {"cell": {"a": 5.892, "b": 14.452, "c": 4.735, "beta": 107.67}, "sites": [["Au", "4e", 0.25, 0.25, 0], ["Au", "4h", 0, 0.1098, 0.5], ["P", "4i", 0.3181, 0, 0.0327], ["P", "8j", 0.1713, 0.378, 0.6789]], "relaxed_in": "r²SCAN", "starting_structure": "a measured one from the Crystallography Open Database"}, "ground_state": {"method": "r²SCAN", "program": "our DFT code", "energy_above_hull_meV_per_atom": 0, "magnetic_order": "none"}, "notes_on_the_results": {"notes": ["Within 1.5 eV of the Fermi level the density of states, per eV and atom and averaged over about 0.1 eV, is highest (0.45) at +1.15 eV. Within 1.5 eV of the Fermi level it is lowest (0.009) at +0.10 eV.", "The remaining notes are on the crystal's structure and ground state.", "The ground state's bands, in r²SCAN, touch or overlap only slightly, and that functional can close a real gap."]}, "run_times": {"this_property": ["Our DFT code, r²SCAN single point with density of states (10 atoms, 252 k-points, 2,535-point k-mesh for the density of states): 36 s on 16 vCPUs (AMD EPYC)."]}}